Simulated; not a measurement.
{"title": "P (second layer) + Si (top layer) → P (top layer) + Si (second layer), on Si(001)-2×1, strained by −1.5% in its plane", "sort": "direct exchange between the top two layers", "process": "epitaxy on Si from the vapour, or its doping, pretreatment or contamination", "equation": "P (second layer) + Si (top layer) → P (top layer) + Si (second layer)", "surface": "Si(001)-2×1, strained by −1.5% in its plane: rows of dimers, eight to a cell. It is clean.", "series": [{"series": "direct exchange between the top two layers, as the strain changes (dopant: P; crystal: Si; face: (001)-2×1; cover: none)", "what_changes": "the strain", "here": "strained by −1.5% in its plane"}, {"series": "direct exchange between the top two layers, as the dopant changes (crystal: Si; face: (001)-2×1; cover: none; strain: strained by −1.5% in its plane)", "what_changes": "the dopant", "here": "P"}], "method": {"slab": "The slab has 7 atomic layers, and was built, before its strain, at the bulk's r²SCAN+rVV10 lattice constants. Its lowest two layers are held, as is the underside's ending of H. The top's reconstruction and cover were chosen, and weren't tested against others. For this record DFT relaxed all but the 64 held atoms of the slab's 144 (Si₁₁₁PH₃₂), in a periodic cell of 15.14 by 15.14 Å at 90° (2.29 nm²) that is 22.5 Å high.", "dft": "Plane-wave PAW DFT in our DFT code, with a cutoff of 510 eV (around which the plane waves fade out), the single k-point (0.25, 0.25), Gaussian smearing of 0.02 eV and a dipole correction. Structures were converged on r²SCAN+rVV10's own forces, to 0.03 eV/Å unless a doubt says otherwise, by our optimiser, in which a learned potential only chooses the next point. Each energy is then a single point with a search for lower electronic states, magnetic ones included. The values in HSE06-D3(BJ), rev-vdW-DF2 and RPBE are such single points on r²SCAN+rVV10's structures, and not those methods' own minima or saddles. RPBE has no dispersion term, so can put a state that dispersion binds, as it does a large adsorbed molecule, far too high.", "search": "Paths were searched with the potential PET-MAD (PET-MAD-S 1.6, learned from r²SCAN without spin), with D3(BJ) added. It relaxed 32 chains of images to 2 given ends, and found 32 paths, repeats included. 2 of the lowest paths were then tried in DFT. The record gives one that runs downhill from the gas if there is one, and otherwise the lowest, preferring those without side reactions. Each saddle has a negative curvature in DFT, and was followed down on both sides. A lower path, or another reaction altogether, may exist.", "zero_point_terms": "They are harmonic, from the vibrations of 7 atoms at and around the reacting bonds, with all the others held. Each is for r²SCAN+rVV10's own states, and needn't suit a method whose value is between others. ", "warnings": "The optimiser's points go through the program's interface for dynamics, which can warn of a trajectory's energy whenever the search jumps to an unrelated structure. A real change of electronic state at a given structure shows against its single point, and is then listed as a doubt."}, "known_errors": ["This sort of step hasn't been checked against measurements. Where 17 of our saddles' energies from the gas were set against experiments, mostly for small molecules on silicon and metals, r²SCAN+rVV10 was off by 0.38 eV on average (70% of their mean size), and too low in 16. On the same structures the error was 0.30 eV (55%) in rev-vdW-DF2, 0.28 eV (51%) in RPBE.", "In 94 random steps of this kind, a second search with two to four times the tries found a path more than 0.1 eV lower, or one with no barrier, in 6, where barriers averaged 1.0 eV. Six slower ones hadn't ended, and neither search can find a mechanism that wasn't among its routes.", "On our structures, mostly of non-metals, VASP's single points repeated 133 of r²SCAN+rVV10's barriers to 0.008 eV on average (1% of their mean size), and 159 reaction energies to 0.012 eV (1%). A finer k-mesh moved such values by under 0.01 eV on average (under 1%), and by 0.17 eV at most.", "Energies are electronic ones, extrapolated to no smearing, with no zero-point, thermal or entropy terms and no spin–orbit coupling. They hold for this slab and coverage, and the slab's size wasn't varied for this case."], "doubts": ["Some of these results are doubtful; see the notes after them."], "reacting_bonds": {"site_and_mechanism": "the two bonded atoms swap places directly, with no adatom or vacancy to help"}, "outcome": "4 saddles were found on the path.", "values": [{"quantity": "barrier", "definition": "The energy of saddle 3 less that of the surface before the step. It's the path's largest rise from a minimum to a later saddle. In rev-vdW-DF2 and RPBE, another of the path's saddles or minima gives a larger value, which is the one given.", "eV": {"r²SCAN+rVV10": 1.31, "HSE06-D3(BJ)": 1.45, "rev-vdW-DF2": 1.24, "RPBE": 1.23}, "agreement": "The slab's 3 methods with dispersion span 0.21 eV, or 16% of r²SCAN+rVV10's value.", "zero_point_term_to_add_eV": {"r²SCAN+rVV10": -0.04}}, {"quantity": "reverse barrier", "definition": "The energy of saddle 3 less that of the path's end. It's the largest such rise on the way back from the path's end. In rev-vdW-DF2 and RPBE, another of the path's saddles or minima gives a larger value, which is the one given.", "eV": {"r²SCAN+rVV10": 2.05, "HSE06-D3(BJ)": 2.17, "rev-vdW-DF2": 1.8, "RPBE": 1.86}, "agreement": "The slab's 3 methods with dispersion span 0.37 eV, or 18% of r²SCAN+rVV10's value.", "zero_point_term_to_add_eV": {"r²SCAN+rVV10": -0.05}}, {"quantity": "reaction energy", "definition": "The energy of the path's end less that of the surface before the step. It's negative where the step releases energy. The product is the minimum in which this path ends, and may not be the lowest.", "eV": {"r²SCAN+rVV10": -0.74, "HSE06-D3(BJ)": -0.72, "rev-vdW-DF2": -0.57, "RPBE": -0.62}, "agreement": "The slab's 3 methods with dispersion agree on the sign, and span 0.17 eV, or 23% of r²SCAN+rVV10's value. RPBE, without dispersion, has the same sign as r²SCAN+rVV10.", "zero_point_term_to_add_eV": {"r²SCAN+rVV10": 0.01}}, {"quantity": "reaction energy to the lowest product found", "definition": "The same equation's energy, to the lowest product of a separate search over sites and conformers, which was built by rule and relaxed by DFT. No path to that product was calculated. This case's series take this value. In it P23 is bonded to Si12, Si11 and Si27; Si11 is bonded to P23, Si39, Si38 and Si7.", "eV": {"r²SCAN+rVV10": -0.8, "HSE06-D3(BJ)": -0.77, "rev-vdW-DF2": -0.62, "RPBE": -0.67}, "agreement": "The slab's 3 methods with dispersion agree on the sign, and span 0.18 eV, or 23% of r²SCAN+rVV10's value. RPBE, without dispersion, has the same sign as r²SCAN+rVV10."}], "rate_constants": {"about": "log₁₀ of rates in s⁻¹ over one saddle at one site, by harmonic transition-state theory. Each takes its method's energies, and r²SCAN+rVV10's quantum vibrations of the atoms that the zero-point terms cover, with those under 50 cm⁻¹ raised to that. The spread is that of the methods with dispersion. It isn't the whole error, since tunnelling, other paths, anharmonic motion and the other atoms' entropy are left out. None is given where a barrier is too low for the theory, or from a molecule that the method binds by under 3kT. They haven't been checked against measurements, and aren't rates of growth or etching.", "tables": [{"of": "From the surface before the step over saddle 3. In RPBE another saddle or minimum gives a larger rise, so there the step is probably slower. ", "rates": [{"celsius": 400, "log10_per_second": {"r²SCAN+rVV10": 3.5, "HSE06-D3(BJ)": 2.5, "rev-vdW-DF2": 4.2, "RPBE": 4.4}, "spread_in_decades": 1.7}, {"celsius": 600, "log10_per_second": {"r²SCAN+rVV10": 5.7, "HSE06-D3(BJ)": 4.9, "rev-vdW-DF2": 6.3, "RPBE": 6.5}, "spread_in_decades": 1.4}, {"celsius": 800, "log10_per_second": {"r²SCAN+rVV10": 7.1, "HSE06-D3(BJ)": 6.5, "rev-vdW-DF2": 7.6, "RPBE": 7.7}, "spread_in_decades": 1.1}, {"celsius": 1000, "log10_per_second": {"r²SCAN+rVV10": 8.1, "HSE06-D3(BJ)": 7.6, "rev-vdW-DF2": 8.5, "RPBE": 8.6}, "spread_in_decades": 0.9}]}, {"of": "Backwards from the path's end over saddle 3. In RPBE another saddle or minimum gives a larger rise, so there the step is probably slower. ", "rates": [{"celsius": 400, "log10_per_second": {"r²SCAN+rVV10": -1.6, "HSE06-D3(BJ)": -2.4, "rev-vdW-DF2": 0.4, "RPBE": 0.2}, "spread_in_decades": 2.8}, {"celsius": 600, "log10_per_second": {"r²SCAN+rVV10": 1.9, "HSE06-D3(BJ)": 1.3, "rev-vdW-DF2": 3.5, "RPBE": 3.3}, "spread_in_decades": 2.2}, {"celsius": 800, "log10_per_second": {"r²SCAN+rVV10": 4.1, "HSE06-D3(BJ)": 3.6, "rev-vdW-DF2": 5.4, "RPBE": 5.2}, "spread_in_decades": 1.8}, {"celsius": 1000, "log10_per_second": {"r²SCAN+rVV10": 5.6, "HSE06-D3(BJ)": 5.2, "rev-vdW-DF2": 6.7, "RPBE": 6.6}, "spread_in_decades": 1.5}]}]}, "notes": ["Where two minima follow each other on the path, the saddle between them wasn't located. They can differ in conformation or in bonding.", "HSE06-D3(BJ)'s values are less sure, since the program warned of the surface before the step, saddle 1, saddle 2, saddle 3, saddle 4 and the path's end (dispersion reference change, gap may close).", "rev-vdW-DF2's values are less sure, since the program warned of saddle 1 (unconfirmed state).", "RPBE's values are less sure, since the program warned of saddle 1 (unconfirmed state)."], "states": {"about": "All of these are r²SCAN+rVV10's, unless a key names another method. An atom's number is its place in the cell, and a bonded neighbour is any atom within about 1.3 times the sum of the covalent radii, which at a saddle can be a mere contact. Energies count from the surface before the step, with any arriving gas far away. An imaginary wavenumber is from DFT's curvature along a direction that the optimiser's model gave, so its size is a lower limit. Bader's charges are left out where their basins were doubtful, and on a slab with covalent bonds between like atoms, where their signs can mislead. Löwdin's are on another scale, and are too positive by the electrons that their orbitals miss, as their mean shows. Atoms' moments are Hirshfeld's. A slab's gap and edges are those of the whole thin slab at its k-points, surface states and underside included, so they aren't the material's own. Those points omit Γ, so they can overstate even the slab's gap, and serve only to compare states. The dipole is the whole cell's, and is positive where its positive end is on top.", "in_order": [{"state": "the surface before the step", "is": "a minimum", "energy_eV": 0.0, "bonded_neighbours_Å": {"P23": "Si11 2.27, Si39 2.30, Si38 2.34, Si7 2.38", "Si7": "Si8 2.37, Si19 2.39, P23 2.38"}, "loewdin_charges_e": {"P23": 0.03, "Si7": -0.08, "mean of all atoms": 0.04}, "moments_muB": {"cell": 1.0, "Si8": 0.24, "Si11": 0.14}, "gap_eV": {"r²SCAN+rVV10": 0.24, "HSE06-D3(BJ)": 0.39}, "band_edges_from_the_vacuum_eV": {"r²SCAN+rVV10": {"highest_filled": -4.89, "lowest_empty": -4.65}, "HSE06-D3(BJ)": {"highest_filled": -4.85, "lowest_empty": -4.46}}, "dipole_e_Å": -0.36}, {"state": "the path's start", "is": "a minimum", "energy_eV": 0.0}, {"state": "intermediate 1", "is": "a minimum", "energy_eV": 0.31}, {"state": "saddle 1", "is": "a saddle", "energy_eV": 0.93, "imaginary_wavenumber_per_cm": 135, "bonded_neighbours_Å": {"P23": "Si11 2.21, Si7 2.26, Si38 2.34", "Si7": "P23 2.26, Si8 2.34, Si19 2.35, Si39 2.57"}, "loewdin_charges_e": {"P23": -0.07, "Si7": 0.23, "mean of all atoms": 0.04}, "moments_muB": {"cell": 1.0, "P23": 0.14, "Si39": 0.14, "Si7": 0.13}, "gap_eV": {"r²SCAN+rVV10": 0.34, "HSE06-D3(BJ)": 0.64}, "dipole_e_Å": -0.42, "other_bonds_since_the_reactants": "Si7–Si39 formed, and P23–Si39 parted"}, {"state": "intermediate 2", "is": "a minimum", "energy_eV": 0.46, "other_bonds_since_the_reactants": "Si7–Si39 formed, and P23–Si39 parted"}, {"state": "saddle 2", "is": "a saddle", "energy_eV": 1.27, "imaginary_wavenumber_per_cm": 87, "bonded_neighbours_Å": {"P23": "Si11 2.14, Si7 2.24", "Si7": "P23 2.24, Si39 2.38, Si19 2.44, Si38 2.54, Si8 2.73"}, "loewdin_charges_e": {"P23": -0.14, "Si7": 0.18, "mean of all atoms": 0.04}, "moments_muB": {"cell": 1.0, "Si12": 0.41, "Si8": 0.15}, "gap_eV": {"r²SCAN+rVV10": 0.49, "HSE06-D3(BJ)": 0.75}, "dipole_e_Å": -0.25, "other_bonds_since_the_reactants": "Si7–Si38 and Si7–Si39 formed, and P23–Si38 and P23–Si39 parted"}, {"state": "intermediate 3", "is": "a minimum", "energy_eV": 1.24, "other_bonds_since_the_reactants": "Si7–Si38 and Si7–Si39 formed, and Si7–Si8, P23–Si38 and P23–Si39 parted"}, {"state": "saddle 3", "is": "a saddle", "energy_eV": 1.31, "imaginary_wavenumber_per_cm": 90, "bonded_neighbours_Å": {"P23": "Si11 2.19, Si7 2.24", "Si7": "P23 2.24, Si39 2.40, Si38 2.42, Si19 2.51"}, "loewdin_charges_e": {"P23": -0.1, "Si7": 0.18, "mean of all atoms": 0.04}, "moments_muB": {"cell": 1.0, "P23": 0.5, "Si12": 0.28}, "gap_eV": {"r²SCAN+rVV10": 0.39, "HSE06-D3(BJ)": 0.67}, "dipole_e_Å": -0.28, "other_bonds_since_the_reactants": "Si7–Si38 and Si7–Si39 formed, and Si7–Si8, P23–Si38 and P23–Si39 parted"}, {"state": "intermediate 4", "is": "a minimum", "energy_eV": 0.77, "other_bonds_since_the_reactants": "Si7–Si38, Si7–Si39 and Si8–P23 formed, and P23–Si38 and P23–Si39 parted"}, {"state": "intermediate 5", "is": "a minimum", "energy_eV": 1.2, "other_bonds_since_the_reactants": "Si7–Si11, Si7–Si38, Si7–Si39 and Si8–P23 formed, and Si7–Si19, P23–Si38 and P23–Si39 parted"}, {"state": "saddle 4", "is": "a saddle", "energy_eV": 1.24, "imaginary_wavenumber_per_cm": 135, "bonded_neighbours_Å": {"P23": "Si7 2.26, Si8 2.29, Si11 2.62", "Si7": "P23 2.26, Si39 2.29, Si11 2.30, Si38 2.34"}, "loewdin_charges_e": {"P23": -0.13, "Si7": 0.14, "mean of all atoms": 0.04}, "moments_muB": {"cell": 1.0, "Si4": 0.47}, "gap_eV": {"r²SCAN+rVV10": 0.48, "HSE06-D3(BJ)": 0.74}, "dipole_e_Å": -0.25, "other_bonds_since_the_reactants": "Si7–Si11, Si7–Si38, Si7–Si39 and Si8–P23 formed, and Si7–Si8, Si7–Si19, P23–Si38 and P23–Si39 parted"}, {"state": "the path's end", "is": "a minimum", "energy_eV": -0.74, "bonded_neighbours_Å": {"P23": "Si7 2.29, Si19 2.29, Si8 2.32", "Si7": "P23 2.29, Si11 2.33, Si39 2.35, Si38 2.37"}, "loewdin_charges_e": {"P23": -0.14, "Si7": 0.12, "mean of all atoms": 0.04}, "moments_muB": {"cell": 1.0, "Si8": 0.55}, "gap_eV": {"r²SCAN+rVV10": 0.56, "HSE06-D3(BJ)": 0.88}, "dipole_e_Å": -0.31, "other_bonds_since_the_reactants": "Si7–Si11, Si7–Si38, Si7–Si39, Si8–P23 and Si19–P23 formed, and Si7–Si8, Si7–Si19, Si11–P23, P23–Si38 and P23–Si39 parted"}]}, "structures": {"about": "Positions in Å of the reacting groups and the atoms that hold them, with the vacuum along +z. The slab is periodic in its plane, so two bonded atoms may be printed a cell apart. The minima and saddles are r²SCAN+rVV10's.", "the path's start": "Si7 8.14 3.89 15.31; Si8 10.42 3.77 14.67; Si11 8.56 7.62 14.51; Si19 7.67 2.03 13.87; P23 7.73 5.64 13.74; Si38 5.70 5.70 12.58; Si39 9.51 5.65 12.30", "saddle 1": "Si7 8.74 4.06 14.28; Si8 10.80 3.85 15.36; Si11 8.56 7.67 14.61; Si19 7.66 2.04 13.77; P23 7.36 5.86 14.23; Si38 5.66 5.75 12.63; Si39 9.63 5.50 12.35", "saddle 2": "Si7 7.82 4.72 13.92; Si8 10.28 3.92 14.82; Si11 8.26 7.69 14.99; Si19 7.55 2.31 13.75; P23 6.80 6.15 15.31; Si38 5.79 5.58 12.67; Si39 9.50 5.57 12.45", "saddle 3": "Si7 7.64 4.86 13.88; Si8 10.41 3.86 15.03; Si11 8.42 7.56 14.85; Si19 7.57 2.35 13.76; P23 7.31 5.94 15.81; Si38 5.72 5.56 12.59; Si39 9.48 5.60 12.52", "saddle 4": "Si7 7.75 5.70 13.62; Si8 10.22 4.23 14.58; Si11 8.63 7.37 14.93; Si19 7.56 2.14 13.92; P23 8.30 4.87 15.64; Si38 5.66 5.65 12.56; Si39 9.61 5.56 12.30", "the path's end": "Si7 7.71 5.56 13.82; Si8 10.55 3.79 14.93; Si11 8.59 7.56 14.65; Si19 7.71 2.01 13.82; P23 8.24 3.79 15.17; Si38 5.68 5.67 12.61; Si39 9.51 5.68 12.31"}, "notes_on_the_results": {"doubts": ["Intermediate 5 lies 0.43 eV above intermediate 4. No path up to it was converged, so a higher saddle may lie there.", "The program warned of the lowest product in HSE06-D3(BJ) (dispersion reference change).", "The program warned of the electronic state or energy of saddle 1 (unconfirmed state)."]}, "run_times": ["r²SCAN+rVV10 relaxation in our DFT code, with the learned potential PET-MAD choosing the steps, 6 runs (144 atoms): 183 to 357 s each on 16 vCPUs (AMD EPYC).", "r²SCAN+rVV10 single point in our DFT code, with a search for lower electronic states, 17 runs (144 atoms): 98 to 487 s each on 16 vCPUs (AMD EPYC, Intel Xeon).", "search for the step's paths with the learned potential PET-MAD and D3(BJ) (144 atoms): 6,852 s on 16 vCPUs (AMD EPYC).", "r²SCAN+rVV10 search for saddles and their ends in our DFT code, with the learned potential PET-MAD choosing the steps (144 atoms): 8,240 s on 16 vCPUs (AMD EPYC).", "rev-vdW-DF2 single point in our DFT code, with a search for lower electronic states, 2 runs (144 atoms): 143 to 160 s each on 16 vCPUs (AMD EPYC).", "RPBE single point in our DFT code, with a search for lower electronic states, 2 runs (144 atoms): 80 to 106 s each on 16 vCPUs (AMD EPYC).", "HSE06-D3(BJ) single point in our DFT code, with a search for lower electronic states, 2 runs (144 atoms): 22 to 25 s each on one H200.", "rev-vdW-DF2 single points on 5 structures in our DFT code, with a search for lower electronic states (144 atoms): 1,420 s on 16 vCPUs (Intel Xeon).", "RPBE single points on 5 structures in our DFT code, with a search for lower electronic states (144 atoms): 714 s on 16 vCPUs (AMD EPYC).", "HSE06-D3(BJ) single points on 5 structures in our DFT code, with a search for lower electronic states (144 atoms): 134 s on one H200.", "r²SCAN+rVV10 force constants by finite differences in our DFT code, 6 runs (144 atoms): 1,095 to 4,148 s each on 16 vCPUs (AMD EPYC, Intel Xeon)."]}